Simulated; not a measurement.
{"material": "amorphous Si₆₃Ti₂₅B₁₂ oxide", "family": "silicate glasses and oxynitrides", "design": {"base": "Si", "second": "Ti", "second_percent": 25, "third": "B", "third_percent": 12, "fourth": null, "fourth_percent": 0, "nitrogen": 0}, "nominal_atomic_percent": {"B": 4.08, "O": 65.99, "Si": 21.43, "Ti": 8.5}, "method": "One cell of this glass, which learned potentials quenched from the melt and DFT then relaxed. One cell's values scatter about the glass's. Springs kept the hot anions from pairing. So fast a quench leaves more disorder than a real glass has, and the composition may really crystallise or unmix. VASP then calculated the cells in r²SCAN+rVV10 at one k-point, without spin. A cell counts as relaxed if no force is over 0.15 eV/Å. A learned potential proposes how the ions follow a strain or a field, and directions in which it slides are pinned. That can leave one cell's modulus a fifth too high. The moduli are Voigt's averages, an upper bound. Neighbours are counted within 1.32 times the cation's usual distance to its three nearest anions, and their means are over the cations. The mean bond length averages each kind of bond's median. The formation energy is from the elements' crystals and molecules, whose runs had their own cutoff and k-meshes, with no correction. The electrons' responses are plain r²SCAN's. The spectrum is of independent electrons on a finer mesh, with the empty bands raised by HSE06's shift. Tauc's line is fitted where α is 30,000 to 200,000 per cm, and no gap is given where it ends well below the cells' lowest transitions. The index is at 633 nm, from ε∞ in a finite field, with that spectrum's dispersion.", "check_against_measurements": {"summary": "Against measurements on dense films and bulk glasses of oxides and oxynitrides, this method's mean error, and its root-mean-square error in a change, were: density 1% low and 5% (45 cases); Young's modulus 18% low and 21% (29 cases); index 1% high and 3% (34 cases); dielectric constant κ 3% low and 37% (76 cases); Tauc gap 13% low and 23% (31 cases, and 1 with no value). Over amorphous materials of all sorts, they were 1% high and 2% for 50 bond lengths, and 1% high and 13% for 53 coordination numbers. No formation energy or thermal conductivity was compared.", "properties": {"density": {"bar": "met", "least_change_taken_as_resolved": "12%"}, "Young's modulus": {"bar": "missed, with an error in a change of 21% (23% among films), against a bar of 11% and 64% for predicting no change", "least_change_taken_as_resolved": "26%"}, "refractive index": {"bar": "missed, with an error in a change of 4.1% among films, against a bar of 3.5% and 19% for predicting no change", "least_change_taken_as_resolved": "7%"}, "dielectric constant κ": {"bar": "missed, with an error in a change of 37% (45% among films), against a bar of 15% and 90% for predicting no change", "least_change_taken_as_resolved": "57%"}, "Tauc gap": {"bar": "missed, with an error in a change of 23%, against a bar of 9% and 39% for predicting no change", "least_change_taken_as_resolved": "26%"}, "mean bond length": {"bar": "missed, with an error in a change of 2.7% among films, against a bar of 2% and 22% for predicting no change", "least_change_taken_as_resolved": "4%"}, "mean coordination number": {"bar": "missed, with an error in a change of 13% (15% among films), against a bar of 10% and 69% for predicting no change", "least_change_taken_as_resolved": "17%"}}}, "atoms_in_the_cell": {"B": 4, "O": 66, "Si": 21, "Ti": 9}, "density_g_per_cm3": 2.346, "youngs_modulus_gpa": 46.967, "mean_coordination": 3.941, "mean_bond_length_angstrom": 1.653, "formation_energy_ev_per_atom": -2.995, "static_dielectric_constant": 5.015, "refractive_index": 1.603, "tauc_gap_ev": 5.089, "bulk_modulus_gpa": 24.186, "shear_modulus_gpa": 19.963, "electronic_dielectric_constant": 2.512, "hse06_gap_between_levels_at_gamma_ev": 5.091, "failures": [], "structure_from_the_learned_potential": {"cubic_cell_side_angstrom": 11.393, "positions_angstrom": {"B": [[4.047, 7.634, 9.345], [9.899, 9.227, 1.871], [8.096, 10.48, 7.863], [8.589, 2.926, 6.365]], "O": [[6.728, 2.454, 2.864], [7.169, 7.346, 10.01], [2.568, 6.651, 4.205], [2.04, 2.593, 2.973], [7.495, 9.113, 4.706], [6.048, 5.391, 11.299], [3.441, 10.25, 7.419], [7.857, 6.733, 7.235], [4.801, 8.515, 6.099], [9.807, 7.277, 9.02], [0.059, 5.731, 2.322], [5.214, 0.523, 1.909], [4.077, 5.993, 1.611], [4.861, 9.731, 3.418], [7.835, 10.888, 6.614], [9.732, 8.365, 6.503], [10.305, 10.065, 9.715], [8.321, 2.534, 5.081], [6.424, 1.979, 0.192], [8.115, 9.198, 8.316], [1.933, 4.685, 0.726], [3.301, 11.013, 9.956], [10.667, 4.926, 8.531], [8.706, 0.527, 0.06], [9.055, 6.353, 4.501], [8.619, 3.038, 0.857], [5.966, 5.095, 6.205], [11.043, 4.442, 5.407], [10.64, 1.23, 9.224], [5.493, 6.984, 3.833], [3.301, 7.654, 8.2], [10.066, 1.556, 2.528], [9.539, 10.708, 4.564], [6.935, 9.904, 10.734], [1.386, 6.103, 6.596], [8.285, 2.445, 9.699], [3.034, 10.55, 1.606], [3.906, 6.658, 10.317], [3.491, 0.514, 3.854], [6.62, 5.045, 8.757], [11.124, 3.501, 0.999], [0.749, 11.293, 11.042], [7.05, 0.353, 4.344], [9.231, 9.168, 0.695], [5.523, 7.923, 0.537], [5.771, 2.516, 5.343], [4.525, 3.125, 1.61], [8.318, 0.075, 8.793], [9.225, 2.033, 7.185], [3.937, 3.589, 6.836], [9.592, 8.41, 2.89], [2.587, 1.826, 0.251], [4.976, 8.634, 9.47], [1.141, 10.986, 8.458], [11.148, 5.843, 11.001], [8.273, 4.145, 6.862], [3.095, 1.371, 7.996], [10.855, 10.212, 2.075], [0.063, 7.29, 4.636], [4.315, 4.424, 4.297], [8.685, 5.297, 10.365], [2.274, 2.036, 5.557], [1.433, 3.373, 7.603], [2.141, 8.498, 5.985], [0.88, 0.466, 4.027], [9.559, 4.044, 3.075]], "Si": [[9.851, 3.018, 1.872], [10.101, 5.836, 9.751], [4.997, 3.907, 5.672], [6.182, 8.525, 10.561], [4.843, 6.455, 0.28], [3.427, 8.714, 6.954], [5.719, 2.038, 1.646], [7.182, 5.268, 7.253], [7.141, 5.724, 10.137], [0.006, 11.222, 9.595], [4.152, 10.991, 2.696], [6.965, 1.98, 4.386], [9.147, 1.515, 8.701], [7.997, 10.636, 5.037], [8.91, 7.852, 7.79], [2.746, 11.258, 8.448], [7.995, 1.98, 11.233], [2.179, 1.423, 4.092], [1.52, 7.144, 5.355], [0.349, 5.019, 0.893], [2.692, 2.573, 7.009]], "Ti": [[2.728, 3.18, 1.39], [2.469, 0.048, 0.102], [8.747, 10.26, 10.733], [9.676, 7.983, 4.672], [4.055, 5.989, 3.435], [10.685, 0.086, 3.32], [0.351, 4.704, 7.065], [5.686, 8.605, 4.536], [10.483, 5.339, 3.887]]}}, "structure_relaxed_by_dft": {"cubic_cell_side_angstrom": 11.448, "positions_angstrom": {"B": [[4.258, 7.701, 9.391], [10.27, 9.611, 2.081], [8.049, 10.435, 7.989], [8.559, 2.92, 6.401]], "O": [[6.727, 2.438, 2.945], [7.355, 7.254, 10.082], [2.625, 6.703, 4.095], [2.1, 2.426, 2.885], [7.45, 9.212, 4.684], [6.18, 5.291, 11.303], [3.365, 10.316, 7.321], [7.974, 6.755, 7.242], [4.839, 8.568, 6.075], [9.939, 7.237, 9.021], [11.447, 5.744, 2.317], [4.907, 0.679, 2.316], [4.136, 5.93, 1.517], [4.761, 9.72, 3.393], [7.668, 10.818, 6.759], [9.821, 8.457, 6.568], [10.414, 10.161, 9.688], [8.356, 2.513, 5.103], [6.358, 1.666, 0.376], [8.172, 9.15, 8.414], [1.846, 4.566, 0.783], [3.289, 11.036, 9.85], [10.865, 4.908, 8.48], [8.797, 0.551, 0.105], [9.099, 6.552, 4.453], [8.422, 3.087, 0.834], [6.019, 5.211, 6.211], [10.977, 4.463, 5.33], [10.548, 1.287, 9.254], [5.539, 7.008, 3.768], [3.477, 7.779, 8.266], [9.794, 1.726, 2.648], [9.427, 10.939, 4.761], [7.252, 9.758, 10.978], [1.53, 5.918, 6.463], [8.08, 2.339, 9.799], [3.151, 10.448, 1.334], [4.106, 6.673, 10.309], [2.804, 11.433, 3.734], [6.696, 5.043, 8.738], [10.951, 3.533, 1.026], [0.767, 0.03, 10.987], [6.91, 0.379, 4.524], [9.78, 9.48, 0.824], [5.717, 7.813, 0.56], [5.814, 2.633, 5.449], [4.587, 3.222, 1.623], [8.292, 11.423, 8.916], [9.01, 1.985, 7.286], [3.95, 3.736, 6.89], [9.925, 8.74, 3.052], [2.783, 1.789, 0.172], [5.221, 8.672, 9.57], [1.108, 11.241, 8.377], [11.228, 5.788, 11.014], [8.341, 4.19, 6.816], [3.197, 1.406, 7.947], [11.076, 10.691, 2.431], [0.116, 7.266, 4.698], [4.35, 4.498, 4.316], [8.824, 5.166, 10.264], [2.839, 1.978, 5.392], [1.371, 3.162, 7.247], [2.185, 8.402, 6.041], [0.535, 1.061, 4.52], [9.334, 4.259, 3.01]], "Si": [[9.631, 3.143, 1.884], [10.243, 5.773, 9.711], [5.024, 4.028, 5.715], [6.414, 8.449, 10.671], [4.991, 6.379, 0.233], [3.478, 8.754, 6.956], [5.648, 2.013, 1.797], [7.259, 5.312, 7.242], [7.275, 5.63, 10.137], [11.443, 11.392, 9.555], [3.916, 10.908, 2.686], [6.945, 2.004, 4.481], [9.008, 1.466, 8.799], [7.881, 10.709, 5.173], [9.008, 7.864, 7.84], [2.735, 11.363, 8.359], [7.891, 1.892, 11.358], [2.075, 1.372, 4.126], [1.615, 7.074, 5.319], [0.275, 4.974, 0.903], [2.827, 2.566, 6.893]], "Ti": [[2.792, 3.118, 1.359], [2.514, 0.03, 11.406], [8.995, 10.325, 10.893], [9.876, 8.099, 4.75], [4.117, 6.005, 3.351], [10.546, 0.447, 3.643], [0.369, 4.618, 6.93], [5.679, 8.639, 4.485], [10.417, 5.412, 3.845]]}}, "run_times": ["melt and quench on the learned potential PET-MAD-S 1.6 (with VASP's single points, to correct its pressure), 6 runs (97 to 103 atoms): 3,891 to 6,866 s each on 4 vCPUs (AMD EPYC, Intel Xeon).", "r²SCAN+rVV10 relaxation in VASP, 6 runs (97 to 103 atoms): 466 to 2,100 s each on 16 vCPUs (AMD EPYC).", "r²SCAN response to a field in VASP, 4 runs (97 to 103 atoms): 1,203 to 1,951 s each on 16 vCPUs (AMD EPYC).", "r²SCAN response to a field in VASP (again, by damped steps, as the Born charges had missed their sum rule), 4 runs (97 to 103 atoms): 1,900 to 4,005 s each on 16 vCPUs (AMD EPYC).", "r²SCAN+rVV10 force constants in VASP, 4 runs (97 to 103 atoms): 530 to 1,488 s each on 16 vCPUs (AMD EPYC).", "r²SCAN+rVV10 elastic constants in VASP, 6 runs (97 to 103 atoms): 1,151 to 1,487 s each on 16 vCPUs (AMD EPYC).", "HSE06 levels in VASP, 4 runs (97 to 103 atoms): 158 to 201 s each on 16 vCPUs (AMD EPYC, Intel Xeon).", "r²SCAN optical spectrum in VASP, 4 runs (97 to 103 atoms): 469 to 817 s each on 16 vCPUs (AMD EPYC)."]}